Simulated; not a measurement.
{"formula": "MoOCl3", "space_group": "P2_1/c", "property": "altermagnetism and spin splitting", "method": {"name": "r²SCAN+U+rVV10 (U = 2.7 eV on Mo)", "program": "dft", "known_error": "Its classing of a given order agreed with a second analysis for all 137 antiferromagnets in our tests, so it is as sure as the calculated order and structure."}, "notes": ["These values belong to the calculated collinear order, which may well not be the real one, and another order would have others.", "The remaining notes are on the crystal's structure and ground state.", "A real form can lie above another if it is made at high pressure or temperature. DFT can also misrank two forms, as r²SCAN puts rutile above anatase, and hcp Co above bcc.", "r²SCAN+U+rVV10 can choose the wrong magnetic order, or give one to a crystal that really has none.", "A U can give moments to a compound with one d electron that really has none, as it does the metal SrVO₃, and VO₂, whose ions really pair."], "caution": "The crystal's structure or ground state is in some doubt; see the notes after the results.", "values": {"is_altermagnet": false, "largest_spin_moment_within_a_sphere_μB": 0.4, "best_other_order_less_best_altermagnet_meV_per_magnetic_atom": -3.0}, "structure": {"cell": {"a": 5.664, "b": 13.389, "c": 6.04, "beta": 92.32}, "sites": [["Mo", "4e", 0.0132, 0.1585, 0.3077], ["O", "4e", 0.1795, 0.5767, 0.1056], ["Cl", "4e", 0.1917, 0.6908, 0.5557], ["Cl", "4e", 0.2739, 0.1829, 0.6162], ["Cl", "4e", 0.289, 0.0622, 0.1413]], "relaxed_in": "r²SCAN+U+rVV10 (U = 2.7 eV on Mo)", "starting_structure": "a measured one from the Crystallography Open Database"}, "ground_state": {"method": "r²SCAN+U+rVV10", "program": "dft", "energy_above_hull_meV_per_atom": 27, "magnetic_order": "antiferromagnetic", "kind_of_order_is_decided_in_this_method": false}, "notes_on_the_results": {"notes": ["In the calculated order, spins are parallel out to 3.89 Å, and opposed in all of the Mo–Mo pairs at 4.84 Å and in all at 5.64 Å. The real crystal's pattern can be another.", "It isn't an altermagnet, since an inversion takes one spin's atoms to the other's, which makes the two spins' bands the same at every k-point. Of the orders that were searched, the best altermagnet lies 3 meV per Mo higher. That compares the best order of each sort on the structure and k-points of the search's rougher runs, and so leaves out what each gains by relaxing.", "The remaining notes are on the crystal's structure and ground state.", "The crystal lies 27 meV per atom above another structure of this formula, one from our own calculations in space group P-42_1m.", "The magnetic order is undecided, since the lowest states are too close to rank with confidence.", "The gap depends on the order: in r²SCAN+U+rVV10 and on the same k-points, another state, with a net moment of 1.0 μB per formula unit, has a gap that is 0.06 eV narrower.", "The gap in r²SCAN+U+rVV10 may be too narrow, but a U on Mo or W can also open a gap in a crystal that is really a metal."]}}